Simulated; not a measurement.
{"formula": "Cu2SiSeS2", "space_group": "Imm2", "property": "orbital make-up of the electronic states", "method": {"name": "r²SCAN, with Löwdin's projections of the states", "program": "our DFT code", "known_error": "In our tests on 61 crystals, our DFT code and VASP agreed within 0.05 eV on a centre and 1 point on a share nine times in ten, but another choice of orbitals often changes a share by 10 to 60% of itself, and typically moves a centre by 0.1 eV, or by 0.3 for an early metal's d and 0.7 for a metal's p."}, "notes": ["Our DFT code projects the states on free atoms' orbitals, made orthogonal by Löwdin's method, and our own script averages over energy, so counts and shares are approximate.", "A shell's centre is the mean energy of the middle 80% of its filled states, over all its element's atoms, and its marks are the means around their 10% and 90% points. Its count includes its share of the bonds, so a formally empty shell has one too.", "Energies are from the valence-band top, and states are counted down to −12 eV, or −17 for Si 3p, Se 4p and S 3p. A shell may have gaps between its marks, so its centre is a mean and needn't be a level. Weight in a distant band can pull a mark far out, and the centre too.", "The shares of the highest filled and the lowest empty state are means over any states that are degenerate with them. Those within 0.3 eV can differ, since a flatter band nearby can outweigh that state.", "The rest of the states lies in shells that aren't named, such as most elements' outer s, or in no orbital, as between the atoms. Most metals' empty p shells aren't projected on, so their neighbours' counts and shares take in part of that weight.", "These states are calculated without spin–orbit coupling, which would split Se 4p.", "The remaining notes are on the crystal's structure and ground state.", "r²SCAN puts Cu's and Ag's filled d levels too high, so such a compound's gap is typically 0.6 to 1.1 eV too narrow, and can close."], "values": {"filled_shells": {"Cu 3d": {"electrons_per_atom": 9.8, "centre_eV": -2.2, "lower_mark_eV": -4.2, "upper_mark_eV": -1.1}, "Si 3p": {"electrons_per_atom": 2.2, "centre_eV": null, "lower_mark_eV": null, "upper_mark_eV": -2.7}, "Se 4p": {"electrons_per_atom": 4.5, "centre_eV": -4.68, "lower_mark_eV": -7.6, "upper_mark_eV": -1.6}, "S 3p": {"electrons_per_atom": 4.8, "centre_eV": -4.74, "lower_mark_eV": -7.2, "upper_mark_eV": -1.2}}, "shares_within_0.3_eV_of_the_valence_band_top_percent": {"Cu 3d": 50, "S 3p": 40, "Se 4p": 4, "Si 3p": 2, "the rest": 3}, "shares_within_0.3_eV_of_the_conduction_band_bottom_percent": {"Si 3p": 34, "Se 4p": 13, "S 3p": 9, "Cu 3d": 6, "the rest": 38}, "shares_of_the_highest_filled_state_percent": {"Cu 3d": 50, "S 3p": 47, "the rest": 3}, "shares_of_the_lowest_empty_state_percent": {"Si 3p": 37, "Se 4p": 13, "S 3p": 6, "Cu 3d": 5, "the rest": 39}}, "structure": {"cell": {"a": 3.745, "b": 11.058, "c": 5.369}, "sites": [["Cu", "4d", 0, 0.3253, 0], ["Si", "2a", 0, 0, 0.0604], ["Se", "2b", 0, 0.5, 0.2856], ["S", "4d", 0, 0.1631, 0.2633]], "relaxed_in": "r²SCAN", "starting_structure": "a calculated one, made by putting other elements into a structure from the Materials Project or the Crystallography Open Database and relaxing it with the learned potential PET-OMat"}, "ground_state": {"method": "r²SCAN", "program": "our DFT code", "energy_above_hull_meV_per_atom": 4, "magnetic_order": "none"}, "notes_on_the_results": {"notes": ["Part of Si 3p lies far down, among the s bands, which pull its lower mark down to −14.7 eV, and can pull its centre too, which comes out at −7.64 eV, so neither is given as a value."]}, "run_times": {"this_property": ["Our DFT code, r²SCAN single point with density of states (6 atoms, 8×8×8 k-mesh, 16×16×16 k-mesh for the density of states): 27 s on 16 vCPUs (Intel Xeon)."]}}